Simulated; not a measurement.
{"formula": "BaZn2(PO4)2", "space_group": "P2_1/c", "property": "infrared spectrum", "method": {"name": "r²SCAN, from the harmonic vibrations at Γ and the Born charges", "program": "dft", "known_error": "In our tests of r²SCAN on 200 measured infrared and Raman lines of 41 crystals, half of the frequencies were within 1.6% and nine in ten within 7%, soft ones worst, but no intensity was compared with a measurement."}, "notes": ["By symmetry, the optical modes are 39Ag + 39Bg, seen in Raman spectra alone; and 38Au + 37Bu, seen in infrared spectra alone.", "Only a few kinds of bond are examined in naming a mode's motion, so it may also stretch others.", "The lines are at their harmonic, transverse frequencies. Stability away from Γ wasn't calculated. Intensities are areas, averaged over directions and for a mole of the formula as it's written. A relative one has the largest as 100, and is null where symmetry forbids the line. Brackets give the direction of the field that is absorbed. Only the main shares of the kinetic energy are given.", "The remaining notes are on the crystal's structure and ground state.", "The gap in r²SCAN is typically 20 to 30% too narrow, by our tests."], "caution": "Some of these results are doubtful; see the notes after them.", "structure": {"cell": {"a": 8.594, "b": 9.773, "c": 9.141, "beta": 91.41}, "sites": [["Ba", "4e", 0.2466, 0.0843, 0.1041], ["Zn", "4e", 0.085, 0.6814, 0.0586], ["Zn", "4e", 0.4271, 0.0745, 0.7102], ["P", "4e", 0.0578, 0.0888, 0.742], ["P", "4e", 0.4528, 0.7029, 0.0734], ["O", "4e", 0.0058, 0.0513, 0.3076], ["O", "4e", 0.045, 0.6328, 0.6294], ["O", "4e", 0.0521, 0.1921, 0.6159], ["O", "4e", 0.226, 0.0799, 0.8042], ["O", "4e", 0.297, 0.6528, 0.0096], ["O", "4e", 0.4216, 0.1933, 0.5443], ["O", "4e", 0.4446, 0.6462, 0.6237], ["O", "4e", 0.4947, 0.1111, 0.2962]], "relaxed_in": "r²SCAN", "starting_structure": "a measured one from the Crystallography Open Database"}, "values": {"infrared_active_lines": 75, "strongest_line_cm-1": 1001, "its_intensity_km_per_mol": 1434, "total_intensity_km_per_mol": 7707, "highest_polar_longitudinal_frequency_cm-1": 1151, "lines": [{"frequency_cm-1": 50, "symmetry": "Bu (⊥ b)", "relative_intensity": 0, "raman_active": false, "kinetic_energy": "O 46%, Zn 33%"}, {"frequency_cm-1": 51, "symmetry": "Bg", "relative_intensity": null, "raman_active": true, "kinetic_energy": "Ba 60%, O 22%, Zn 16%"}, {"frequency_cm-1": 55, "symmetry": "Ag", "relative_intensity": null, "raman_active": true, "kinetic_energy": "Ba 61%, O 26%"}, {"frequency_cm-1": 59, "symmetry": "Bg", "relative_intensity": null, "raman_active": true, "kinetic_energy": "Ba 63%, O 17%"}, {"frequency_cm-1": 60, "symmetry": "Ag", "relative_intensity": null, "raman_active": true, "kinetic_energy": "O 45%, Zn 28%, Ba 18%"}, {"frequency_cm-1": 62, "symmetry": "Au (∥ b)", "relative_intensity": 0, "raman_active": false, "kinetic_energy": "Ba 59%, O 21%"}, {"frequency_cm-1": 62, "symmetry": "Ag", "relative_intensity": null, "raman_active": true, "kinetic_energy": "Ba 63%, O 21%"}, {"frequency_cm-1": 71, "symmetry": "Au (∥ b)", "relative_intensity": 0, "raman_active": false, "kinetic_energy": "Ba 41%, Zn 27%, O 23%"}, {"frequency_cm-1": 73, "symmetry": "Ag", "relative_intensity": null, "raman_active": true, "kinetic_energy": "O 44%, Zn 31%"}, {"frequency_cm-1": 77, "symmetry": "Bg", "relative_intensity": null, "raman_active": true, "kinetic_energy": "O 53%, Zn 28%"}, {"frequency_cm-1": 79, "symmetry": "Bu (⊥ b)", "relative_intensity": 0, "raman_active": false, "kinetic_energy": "Ba 73%, O 15%"}, {"frequency_cm-1": 85, "symmetry": "Au (∥ b)", "relative_intensity": 0, "raman_active": false, "kinetic_energy": "O 31%, Ba 30%, Zn 28%"}, {"frequency_cm-1": 85, "symmetry": "Bg", "relative_intensity": null, "raman_active": true, "kinetic_energy": "Zn 39%, Ba 31%, O 27%"}, {"frequency_cm-1": 89, "symmetry": "Bu (⊥ b)", "relative_intensity": 0, "raman_active": false, "kinetic_energy": "O 61%, Ba 20%, Zn 17%", "motion": "turns PO₄ groups"}, {"frequency_cm-1": 95, "symmetry": "Au (∥ b)", "relative_intensity": 0, "raman_active": false, "kinetic_energy": "Ba 34%, O 31%, Zn 30%"}, {"frequency_cm-1": 95, "symmetry": "Ag", "relative_intensity": null, "raman_active": true, "kinetic_energy": "Zn 45%, O 29%, Ba 16%"}, {"frequency_cm-1": 96, "symmetry": "Bg", "relative_intensity": null, "raman_active": true, "kinetic_energy": "Ba 45%, Zn 25%, O 23%"}, {"frequency_cm-1": 97, "symmetry": "Ag", "relative_intensity": null, "raman_active": true, "kinetic_energy": "Ba 36%, Zn 29%, O 25%"}, {"frequency_cm-1": 102, "symmetry": "Bu (⊥ b)", "relative_intensity": 1, "raman_active": false, "kinetic_energy": "Ba 37%, O 35%, Zn 19%"}, {"frequency_cm-1": 103, "symmetry": "Au (∥ b)", "relative_intensity": 0, "raman_active": false, "kinetic_energy": "O 52%, Zn 29%"}, {"frequency_cm-1": 105, "symmetry": "Bu (⊥ b)", "relative_intensity": 2, "raman_active": false, "kinetic_energy": "Ba 54%, O 23%, Zn 17%"}, {"frequency_cm-1": 110, "symmetry": "Au (∥ b)", "relative_intensity": 0, "raman_active": false, "kinetic_energy": "O 41%, Zn 39%, P 16%"}, {"frequency_cm-1": 111, "symmetry": "Ag", "relative_intensity": null, "raman_active": true, "kinetic_energy": "O 60%, Ba 17%"}, {"frequency_cm-1": 113, "symmetry": "Bg", "relative_intensity": null, "raman_active": true, "kinetic_energy": "Zn 49%, O 29%"}, {"frequency_cm-1": 118, "symmetry": "Au (∥ b)", "relative_intensity": 2, "raman_active": false, "kinetic_energy": "O 36%, Ba 29%, Zn 27%"}, {"frequency_cm-1": 119, "symmetry": "Ag", "relative_intensity": null, "raman_active": true, "kinetic_energy": "O 66%, Zn 18%"}, {"frequency_cm-1": 122, "symmetry": "Ag", "relative_intensity": null, "raman_active": true, "kinetic_energy": "Zn 59%, O 29%"}, {"frequency_cm-1": 123, "symmetry": "Bu (⊥ b)", "relative_intensity": 0, "raman_active": false, "kinetic_energy": "O 58%, Zn 26%"}, {"frequency_cm-1": 123, "symmetry": "Bg", "relative_intensity": null, "raman_active": true, "kinetic_energy": "O 59%, Zn 21%"}, {"frequency_cm-1": 130, "symmetry": "Au (∥ b)", "relative_intensity": 1, "raman_active": false, "kinetic_energy": "O 42%, Zn 30%, Ba 20%"}, {"frequency_cm-1": 131, "symmetry": "Bg", "relative_intensity": null, "raman_active": true, "kinetic_energy": "Zn 36%, O 31%, Ba 27%"}, {"frequency_cm-1": 132, "symmetry": "Ag", "relative_intensity": null, "raman_active": true, "kinetic_energy": "Zn 49%, O 33%"}, {"frequency_cm-1": 137, "symmetry": "Au (∥ b)", "relative_intensity": 1, "raman_active": false, "kinetic_energy": "O 54%, Zn 31%"}, {"frequency_cm-1": 137, "symmetry": "Ag", "relative_intensity": null, "raman_active": true, "kinetic_energy": "O 53%, Zn 27%"}, {"frequency_cm-1": 138, "symmetry": "Bu (⊥ b)", "relative_intensity": 0, "raman_active": false, "kinetic_energy": "Zn 66%, O 25%"}, {"frequency_cm-1": 141, "symmetry": "Bg", "relative_intensity": null, "raman_active": true, "kinetic_energy": "O 64%, Zn 22%", "motion": "turns PO₄ groups"}, {"frequency_cm-1": 147, "symmetry": "Bu (⊥ b)", "relative_intensity": 7, "raman_active": false, "kinetic_energy": "O 59%, Zn 32%"}, {"frequency_cm-1": 147, "symmetry": "Au (∥ b)", "relative_intensity": 0, "raman_active": false, "kinetic_energy": "O 63%, Zn 23%"}, {"frequency_cm-1": 148, "symmetry": "Ag", "relative_intensity": null, "raman_active": true, "kinetic_energy": "O 58%, Zn 19%, Ba 18%"}, {"frequency_cm-1": 151, "symmetry": "Au (∥ b)", "relative_intensity": 4, "raman_active": false, "kinetic_energy": "O 58%, Zn 28%"}, {"frequency_cm-1": 152, "symmetry": "Bg", "relative_intensity": null, "raman_active": true, "kinetic_energy": "O 53%, Zn 35%"}, {"frequency_cm-1": 153, "symmetry": "Bu (⊥ b)", "relative_intensity": 0, "raman_active": false, "kinetic_energy": "O 61%, Zn 31%"}, {"frequency_cm-1": 154, "symmetry": "Bg", "relative_intensity": null, "raman_active": true, "kinetic_energy": "Zn 45%, O 42%"}, {"frequency_cm-1": 164, "symmetry": "Ag", "relative_intensity": null, "raman_active": true, "kinetic_energy": "O 65%, Zn 18%"}, {"frequency_cm-1": 170, "symmetry": "Bu (⊥ b)", "relative_intensity": 3, "raman_active": false, "kinetic_energy": "O 58%, Zn 20%, Ba 16%"}, {"frequency_cm-1": 171, "symmetry": "Ag", "relative_intensity": null, "raman_active": true, "kinetic_energy": "O 39%, Zn 37%, Ba 20%"}, {"frequency_cm-1": 172, "symmetry": "Bg", "relative_intensity": null, "raman_active": true, "kinetic_energy": "O 74%"}, {"frequency_cm-1": 176, "symmetry": "Bg", "relative_intensity": null, "raman_active": true, "kinetic_energy": "O 62%, P 20%, Zn 17%", "motion": "shifts PO₄ groups"}, {"frequency_cm-1": 180, "symmetry": "Bu (⊥ b)", "relative_intensity": 2, "raman_active": false, "kinetic_energy": "O 49%, Zn 27%"}, {"frequency_cm-1": 182, "symmetry": "Au (∥ b)", "relative_intensity": 2, "raman_active": false, "kinetic_energy": "O 72%"}, {"frequency_cm-1": 190, "symmetry": "Au (∥ b)", "relative_intensity": 2, "raman_active": false, "kinetic_energy": "O 45%, Zn 44%"}, {"frequency_cm-1": 199, "symmetry": "Bu (⊥ b)", "relative_intensity": 0, "raman_active": false, "kinetic_energy": "Zn 64%, O 30%"}, {"frequency_cm-1": 201, "symmetry": "Bg", "relative_intensity": null, "raman_active": true, "kinetic_energy": "Zn 64%, O 26%"}, {"frequency_cm-1": 213, "symmetry": "Bu (⊥ b)", "relative_intensity": 9, "raman_active": false, "kinetic_energy": "O 58%, Zn 26%, P 15%"}, {"frequency_cm-1": 214, "symmetry": "Au (∥ b)", "relative_intensity": 3, "raman_active": false, "kinetic_energy": "O 52%, Zn 37%"}, {"frequency_cm-1": 216, "symmetry": "Ag", "relative_intensity": null, "raman_active": true, "kinetic_energy": "O 58%, Zn 28%"}, {"frequency_cm-1": 220, "symmetry": "Bg", "relative_intensity": null, "raman_active": true, "kinetic_energy": "O 47%, Zn 39%"}, {"frequency_cm-1": 239, "symmetry": "Ag", "relative_intensity": null, "raman_active": true, "kinetic_energy": "O 53%, Zn 29%, P 17%"}, {"frequency_cm-1": 242, "symmetry": "Au (∥ b)", "relative_intensity": 0, "raman_active": false, "kinetic_energy": "O 55%, Zn 29%"}, {"frequency_cm-1": 244, "symmetry": "Bg", "relative_intensity": null, "raman_active": true, "kinetic_energy": "O 61%, Zn 21%, P 16%"}, {"frequency_cm-1": 250, "symmetry": "Bu (⊥ b)", "relative_intensity": 9, "raman_active": false, "kinetic_energy": "O 61%, P 20%, Zn 18%"}, {"frequency_cm-1": 269, "symmetry": "Bg", "relative_intensity": null, "raman_active": true, "kinetic_energy": "O 52%, Zn 25%, P 23%", "motion": "shifts PO₄ groups"}, {"frequency_cm-1": 272, "symmetry": "Au (∥ b)", "relative_intensity": 6, "raman_active": false, "kinetic_energy": "O 45%, Zn 40%"}, {"frequency_cm-1": 276, "symmetry": "Bu (⊥ b)", "relative_intensity": 3, "raman_active": false, "kinetic_energy": "O 65%, Zn 23%"}, {"frequency_cm-1": 278, "symmetry": "Ag", "relative_intensity": null, "raman_active": true, "kinetic_energy": "O 47%, Zn 35%, P 17%"}, {"frequency_cm-1": 287, "symmetry": "Au (∥ b)", "relative_intensity": 0, "raman_active": false, "kinetic_energy": "O 84%"}, {"frequency_cm-1": 289, "symmetry": "Bu (⊥ b)", "relative_intensity": 6, "raman_active": false, "kinetic_energy": "O 57%, Zn 32%"}, {"frequency_cm-1": 301, "symmetry": "Ag", "relative_intensity": null, "raman_active": true, "kinetic_energy": "O 69%, Zn 26%"}, {"frequency_cm-1": 303, "symmetry": "Bg", "relative_intensity": null, "raman_active": true, "kinetic_energy": "O 72%, Zn 21%"}, {"frequency_cm-1": 309, "symmetry": "Bg", "relative_intensity": null, "raman_active": true, "kinetic_energy": "O 72%"}, {"frequency_cm-1": 311, "symmetry": "Au (∥ b)", "relative_intensity": 0, "raman_active": false, "kinetic_energy": "O 68%, Zn 23%"}, {"frequency_cm-1": 311, "symmetry": "Ag", "relative_intensity": null, "raman_active": true, "kinetic_energy": "O 71%, Zn 16%"}, {"frequency_cm-1": 314, "symmetry": "Bu (⊥ b)", "relative_intensity": 7, "raman_active": false, "kinetic_energy": "O 68%, Zn 20%"}, {"frequency_cm-1": 355, "symmetry": "Bg", "relative_intensity": null, "raman_active": true, "kinetic_energy": "O 72%, Zn 18%", "motion": "turns PO₄ groups"}, {"frequency_cm-1": 356, "symmetry": "Ag", "relative_intensity": null, "raman_active": true, "kinetic_energy": "O 75%", "motion": "turns PO₄ groups"}, {"frequency_cm-1": 361, "symmetry": "Au (∥ b)", "relative_intensity": 3, "raman_active": false, "kinetic_energy": "O 60%, Zn 30%"}, {"frequency_cm-1": 362, "symmetry": "Bu (⊥ b)", "relative_intensity": 0, "raman_active": false, "kinetic_energy": "O 66%, Zn 22%"}, {"frequency_cm-1": 374, "symmetry": "Bu (⊥ b)", "relative_intensity": 0, "raman_active": false, "kinetic_energy": "O 94%", "motion": "bends PO₄ groups"}, {"frequency_cm-1": 377, "symmetry": "Bg", "relative_intensity": null, "raman_active": true, "kinetic_energy": "O 78%"}, {"frequency_cm-1": 377, "symmetry": "Ag", "relative_intensity": null, "raman_active": true, "kinetic_energy": "O 70%, Zn 19%", "motion": "stretches Zn–O"}, {"frequency_cm-1": 378, "symmetry": "Au (∥ b)", "relative_intensity": 6, "raman_active": false, "kinetic_energy": "O 67%, Zn 20%", "motion": "stretches Zn–O"}, {"frequency_cm-1": 388, "symmetry": "Bu (⊥ b)", "relative_intensity": 3, "raman_active": false, "kinetic_energy": "O 71%, Zn 15%", "motion": "stretches Zn–O"}, {"frequency_cm-1": 389, "symmetry": "Au (∥ b)", "relative_intensity": 0, "raman_active": false, "kinetic_energy": "O 93%", "motion": "bends PO₄ groups"}, {"frequency_cm-1": 396, "symmetry": "Ag", "relative_intensity": null, "raman_active": true, "kinetic_energy": "O 90%", "motion": "bends PO₄ groups"}, {"frequency_cm-1": 398, "symmetry": "Bg", "relative_intensity": null, "raman_active": true, "kinetic_energy": "O 78%"}, {"frequency_cm-1": 428, "symmetry": "Bg", "relative_intensity": null, "raman_active": true, "kinetic_energy": "O 91%", "motion": "bends PO₄ groups"}, {"frequency_cm-1": 432, "symmetry": "Au (∥ b)", "relative_intensity": 1, "raman_active": false, "kinetic_energy": "O 91%", "motion": "bends PO₄ groups"}, {"frequency_cm-1": 433, "symmetry": "Ag", "relative_intensity": null, "raman_active": true, "kinetic_energy": "O 90%", "motion": "bends PO₄ groups"}, {"frequency_cm-1": 436, "symmetry": "Bu (⊥ b)", "relative_intensity": 1, "raman_active": false, "kinetic_energy": "O 92%", "motion": "bends PO₄ groups"}, {"frequency_cm-1": 486, "symmetry": "Bg", "relative_intensity": null, "raman_active": true, "kinetic_energy": "O 90%", "motion": "bends PO₄ groups"}, {"frequency_cm-1": 490, "symmetry": "Ag", "relative_intensity": null, "raman_active": true, "kinetic_energy": "O 91%", "motion": "bends PO₄ groups"}, {"frequency_cm-1": 497, "symmetry": "Au (∥ b)", "relative_intensity": 1, "raman_active": false, "kinetic_energy": "O 97%", "motion": "bends PO₄ groups"}, {"frequency_cm-1": 498, "symmetry": "Bu (⊥ b)", "relative_intensity": 3, "raman_active": false, "kinetic_energy": "O 96%", "motion": "bends PO₄ groups"}, {"frequency_cm-1": 500, "symmetry": "Bg", "relative_intensity": null, "raman_active": true, "kinetic_energy": "O 97%", "motion": "bends PO₄ groups"}, {"frequency_cm-1": 502, "symmetry": "Au (∥ b)", "relative_intensity": 0, "raman_active": false, "kinetic_energy": "O 93%", "motion": "bends PO₄ groups"}, {"frequency_cm-1": 503, "symmetry": "Bu (⊥ b)", "relative_intensity": 1, "raman_active": false, "kinetic_energy": "O 95%", "motion": "bends PO₄ groups"}, {"frequency_cm-1": 506, "symmetry": "Ag", "relative_intensity": null, "raman_active": true, "kinetic_energy": "O 95%", "motion": "bends PO₄ groups"}, {"frequency_cm-1": 538, "symmetry": "Au (∥ b)", "relative_intensity": 5, "raman_active": false, "kinetic_energy": "O 76%, P 22%", "motion": "bends PO₄ groups"}, {"frequency_cm-1": 539, "symmetry": "Bu (⊥ b)", "relative_intensity": 3, "raman_active": false, "kinetic_energy": "O 76%, P 23%", "motion": "bends PO₄ groups"}, {"frequency_cm-1": 539, "symmetry": "Ag", "relative_intensity": null, "raman_active": true, "kinetic_energy": "O 75%, P 23%", "motion": "bends PO₄ groups"}, {"frequency_cm-1": 541, "symmetry": "Bg", "relative_intensity": null, "raman_active": true, "kinetic_energy": "O 78%, P 21%", "motion": "bends PO₄ groups"}, {"frequency_cm-1": 555, "symmetry": "Bu (⊥ b)", "relative_intensity": 4, "raman_active": false, "kinetic_energy": "O 70%, P 27%", "motion": "bends PO₄ groups"}, {"frequency_cm-1": 557, "symmetry": "Au (∥ b)", "relative_intensity": 0, "raman_active": false, "kinetic_energy": "O 73%, P 26%", "motion": "bends PO₄ groups"}, {"frequency_cm-1": 562, "symmetry": "Bg", "relative_intensity": null, "raman_active": true, "kinetic_energy": "O 72%, P 25%", "motion": "bends PO₄ groups"}, {"frequency_cm-1": 563, "symmetry": "Ag", "relative_intensity": null, "raman_active": true, "kinetic_energy": "O 67%, P 28%", "motion": "bends PO₄ groups"}, {"frequency_cm-1": 571, "symmetry": "Bu (⊥ b)", "relative_intensity": 5, "raman_active": false, "kinetic_energy": "O 74%, P 25%", "motion": "bends PO₄ groups"}, {"frequency_cm-1": 575, "symmetry": "Au (∥ b)", "relative_intensity": 3, "raman_active": false, "kinetic_energy": "O 75%, P 22%", "motion": "bends PO₄ groups"}, {"frequency_cm-1": 576, "symmetry": "Ag", "relative_intensity": null, "raman_active": true, "kinetic_energy": "O 77%, P 21%", "motion": "bends PO₄ groups"}, {"frequency_cm-1": 588, "symmetry": "Bu (⊥ b)", "relative_intensity": 10, "raman_active": false, "kinetic_energy": "O 73%, P 25%", "motion": "bends PO₄ groups"}, {"frequency_cm-1": 588, "symmetry": "Bg", "relative_intensity": null, "raman_active": true, "kinetic_energy": "O 74%, P 21%", "motion": "bends PO₄ groups"}, {"frequency_cm-1": 588, "symmetry": "Au (∥ b)", "relative_intensity": 0, "raman_active": false, "kinetic_energy": "O 73%, P 24%", "motion": "bends PO₄ groups"}, {"frequency_cm-1": 594, "symmetry": "Ag", "relative_intensity": null, "raman_active": true, "kinetic_energy": "O 74%, P 24%", "motion": "bends PO₄ groups"}, {"frequency_cm-1": 595, "symmetry": "Bg", "relative_intensity": null, "raman_active": true, "kinetic_energy": "O 76%, P 21%", "motion": "bends PO₄ groups"}, {"frequency_cm-1": 630, "symmetry": "Bu (⊥ b)", "relative_intensity": 13, "raman_active": false, "kinetic_energy": "O 75%, P 23%", "motion": "bends PO₄ groups"}, {"frequency_cm-1": 632, "symmetry": "Ag", "relative_intensity": null, "raman_active": true, "kinetic_energy": "O 76%, P 23%", "motion": "bends PO₄ groups"}, {"frequency_cm-1": 632, "symmetry": "Au (∥ b)", "relative_intensity": 1, "raman_active": false, "kinetic_energy": "O 74%, P 25%", "motion": "bends PO₄ groups"}, {"frequency_cm-1": 640, "symmetry": "Ag", "relative_intensity": null, "raman_active": true, "kinetic_energy": "O 78%, P 20%", "motion": "bends PO₄ groups"}, {"frequency_cm-1": 640, "symmetry": "Au (∥ b)", "relative_intensity": 9, "raman_active": false, "kinetic_energy": "O 75%, P 20%", "motion": "bends PO₄ groups"}, {"frequency_cm-1": 642, "symmetry": "Bg", "relative_intensity": null, "raman_active": true, "kinetic_energy": "O 80%, P 18%", "motion": "bends PO₄ groups"}, {"frequency_cm-1": 649, "symmetry": "Bg", "relative_intensity": null, "raman_active": true, "kinetic_energy": "O 78%, P 19%", "motion": "bends PO₄ groups"}, {"frequency_cm-1": 650, "symmetry": "Bu (⊥ b)", "relative_intensity": 4, "raman_active": false, "kinetic_energy": "O 79%, P 16%", "motion": "bends PO₄ groups"}, {"frequency_cm-1": 955, "symmetry": "Bu (⊥ b)", "relative_intensity": 10, "raman_active": false, "kinetic_energy": "O 91%", "motion": "stretches P–O"}, {"frequency_cm-1": 956, "symmetry": "Bg", "relative_intensity": null, "raman_active": true, "kinetic_energy": "O 94%", "motion": "stretches P–O"}, {"frequency_cm-1": 964, "symmetry": "Ag", "relative_intensity": null, "raman_active": true, "kinetic_energy": "O 93%", "motion": "stretches P–O"}, {"frequency_cm-1": 967, "symmetry": "Au (∥ b)", "relative_intensity": 0, "raman_active": false, "kinetic_energy": "O 98%", "motion": "stretches P–O symmetrically"}, {"frequency_cm-1": 970, "symmetry": "Bg", "relative_intensity": null, "raman_active": true, "kinetic_energy": "O 98%", "motion": "stretches P–O symmetrically"}, {"frequency_cm-1": 970, "symmetry": "Au (∥ b)", "relative_intensity": 3, "raman_active": false, "kinetic_energy": "O 98%", "motion": "stretches P–O symmetrically"}, {"frequency_cm-1": 974, "symmetry": "Bu (⊥ b)", "relative_intensity": 0, "raman_active": false, "kinetic_energy": "O 99%", "motion": "stretches P–O symmetrically"}, {"frequency_cm-1": 976, "symmetry": "Ag", "relative_intensity": null, "raman_active": true, "kinetic_energy": "O 98%", "motion": "stretches P–O symmetrically"}, {"frequency_cm-1": 985, "symmetry": "Ag", "relative_intensity": null, "raman_active": true, "kinetic_energy": "O 63%, P 37%", "motion": "stretches P–O antisymmetrically"}, {"frequency_cm-1": 986, "symmetry": "Au (∥ b)", "relative_intensity": 69, "raman_active": false, "kinetic_energy": "O 57%, P 43%", "motion": "stretches P–O antisymmetrically"}, {"frequency_cm-1": 1001, "symmetry": "Bu (⊥ b)", "relative_intensity": 100, "raman_active": false, "kinetic_energy": "O 63%, P 37%", "motion": "stretches P–O antisymmetrically"}, {"frequency_cm-1": 1005, "symmetry": "Au (∥ b)", "relative_intensity": 18, "raman_active": false, "kinetic_energy": "O 60%, P 40%", "motion": "stretches P–O antisymmetrically"}, {"frequency_cm-1": 1006, "symmetry": "Ag", "relative_intensity": null, "raman_active": true, "kinetic_energy": "O 60%, P 40%", "motion": "stretches P–O antisymmetrically"}, {"frequency_cm-1": 1010, "symmetry": "Bg", "relative_intensity": null, "raman_active": true, "kinetic_energy": "O 60%, P 40%", "motion": "stretches P–O antisymmetrically"}, {"frequency_cm-1": 1012, "symmetry": "Ag", "relative_intensity": null, "raman_active": true, "kinetic_energy": "O 59%, P 41%", "motion": "stretches P–O antisymmetrically"}, {"frequency_cm-1": 1015, "symmetry": "Bg", "relative_intensity": null, "raman_active": true, "kinetic_energy": "O 61%, P 38%", "motion": "stretches P–O antisymmetrically"}, {"frequency_cm-1": 1020, "symmetry": "Bu (⊥ b)", "relative_intensity": 21, "raman_active": false, "kinetic_energy": "O 61%, P 39%", "motion": "stretches P–O antisymmetrically"}, {"frequency_cm-1": 1021, "symmetry": "Bu (⊥ b)", "relative_intensity": 15, "raman_active": false, "kinetic_energy": "O 59%, P 41%", "motion": "stretches P–O antisymmetrically"}, {"frequency_cm-1": 1038, "symmetry": "Au (∥ b)", "relative_intensity": 7, "raman_active": false, "kinetic_energy": "O 58%, P 42%", "motion": "stretches P–O antisymmetrically"}, {"frequency_cm-1": 1043, "symmetry": "Ag", "relative_intensity": null, "raman_active": true, "kinetic_energy": "O 60%, P 40%", "motion": "stretches P–O antisymmetrically"}, {"frequency_cm-1": 1046, "symmetry": "Bg", "relative_intensity": null, "raman_active": true, "kinetic_energy": "O 60%, P 40%", "motion": "stretches P–O antisymmetrically"}, {"frequency_cm-1": 1047, "symmetry": "Ag", "relative_intensity": null, "raman_active": true, "kinetic_energy": "O 59%, P 41%", "motion": "stretches P–O antisymmetrically"}, {"frequency_cm-1": 1055, "symmetry": "Bu (⊥ b)", "relative_intensity": 88, "raman_active": false, "kinetic_energy": "O 61%, P 39%", "motion": "stretches P–O antisymmetrically"}, {"frequency_cm-1": 1069, "symmetry": "Bg", "relative_intensity": null, "raman_active": true, "kinetic_energy": "O 59%, P 41%", "motion": "stretches P–O antisymmetrically"}, {"frequency_cm-1": 1069, "symmetry": "Au (∥ b)", "relative_intensity": 18, "raman_active": false, "kinetic_energy": "O 60%, P 40%", "motion": "stretches P–O antisymmetrically"}, {"frequency_cm-1": 1081, "symmetry": "Au (∥ b)", "relative_intensity": 8, "raman_active": false, "kinetic_energy": "O 60%, P 40%", "motion": "stretches P–O antisymmetrically"}, {"frequency_cm-1": 1092, "symmetry": "Bu (⊥ b)", "relative_intensity": 2, "raman_active": false, "kinetic_energy": "O 58%, P 42%", "motion": "stretches P–O antisymmetrically"}, {"frequency_cm-1": 1093, "symmetry": "Bg", "relative_intensity": null, "raman_active": true, "kinetic_energy": "O 59%, P 41%", "motion": "stretches P–O antisymmetrically"}, {"frequency_cm-1": 1114, "symmetry": "Au (∥ b)", "relative_intensity": 4, "raman_active": false, "kinetic_energy": "O 61%, P 39%", "motion": "stretches P–O antisymmetrically"}, {"frequency_cm-1": 1117, "symmetry": "Ag", "relative_intensity": null, "raman_active": true, "kinetic_energy": "O 61%, P 39%", "motion": "stretches P–O antisymmetrically"}, {"frequency_cm-1": 1122, "symmetry": "Bg", "relative_intensity": null, "raman_active": true, "kinetic_energy": "O 60%, P 40%", "motion": "stretches P–O antisymmetrically"}, {"frequency_cm-1": 1125, "symmetry": "Bu (⊥ b)", "relative_intensity": 12, "raman_active": false, "kinetic_energy": "O 60%, P 40%", "motion": "stretches P–O antisymmetrically"}]}, "ground_state": {"method": "r²SCAN", "program": "dft", "energy_above_hull_meV_per_atom": 0, "magnetic_order": "none"}, "notes_on_the_results": {"notes": ["The second strongest line, at 1055 cm⁻¹, is 88% as strong as the strongest, so a small error could make them change places.", "The Born charges, as means over directions and each element's atoms, are 2.71 for Ba, 2.10 for Zn, 3.40 for P and −1.71 for O. A line's dipole needn't follow from the mean Born charges, since their principal values run from −2.71 to −0.97 for O."]}, "run_times": {"this_property": ["r²SCAN DFPT Γ-point phonons, permittivity and Born charges with their ground state (52 atoms, 16 k-points, further k-points of its own for the field's response): 4.6 min on 16 vCPUs (AMD EPYC)."]}}